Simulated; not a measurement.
{"material": "amorphous SiO₂/largely crystalline HfO₂ with an oxide layer of 75% Pa and 25% In", "family": "dipole layers between amorphous silica and largely crystalline hafnia", "design": {"dopant": "In", "codopant": "Pa", "share": 75}, "added_cations_1e14_per_cm2": {"In": 1.81, "Pa": 5.44}, "method": "Learned potentials made this structure. NEP89 quenched the two films, and PET-MAD relaxed them, and then, with every mass set to 25 u, melted the middle of the stack at 5000 K, held it at 3200 K for 4.5 ps, cooled it to 1400 K in 9 ps and then to 100 K, and relaxed it. r²SCAN at 500 eV (PAW, Γ point, dipole correction) then relaxed it for up to 12 steps, towards 0.12 eV/Å. Atoms tagged 0 stayed where the potentials put them, and those tagged 2 moved as one body. The undoped stacks' and crystalline oxides' values were calculated beforehand in the DFT code, with the same PAW files. A threshold shift is the vacuum step of a blank, which is the same stack with a layer of HfO₂, less this stack's.", "check_against_measurements": "This method missed its check: for six elements, differences between mean shifts were 0.32 V off, where 0.25 was allowed and predicting no change gives 0.44. That supports a large change's direction, and not its size. The other quantities are unchecked. No measured shift was compared for In. No measured shift was compared for Pa.", "limits": "There is no silicon channel, gate metal or fixed charge, and the layer was put at the interface by hand. The potentials have no explicit long-range electrostatics. PET-MAD's energies favour large dipoles more than r²SCAN's do, so it probably exaggerates differences between layers. The slab's free faces can set its gap. The melt's height is fixed by an assumed volume for each oxide, which the added thickness mostly repeats.", "note": "This is one small glass. Its step scatters from glass to glass by 0.6 to 1.2 V, depending on the layer, so only the mean of many is a prediction. A state's shares are as the DFT code divides it among the atoms, and another division would give other shares.", "zero_of_the_shifts": "The blank only adds HfO₂ to HfO₂, which should shift nothing, yet its vacuum step lies 0.26 ± 0.05 V from that of the stack with no layer, for an unknown cause. So the zero of these shifts is unsure by about that much, and those from the blank were mostly more negative than the measured ones. This layer's mean shift is negative from the blank and positive from the stack with no layer, so the calculation doesn't show which way it moves a threshold.", "threshold_shift_of_all_cells_V": {"mean": -0.176, "standard_error": 0.06, "cells": 127, "mean_from_the_stack_with_no_layer": 0.085}, "r2SCAN": {"vacuum_step_hafnia_less_silica_eV": -0.286, "slab_gap_eV": 2.241, "highest_filled_state_shares": {"O": 0.95, "Si": 0.0, "Hf": 0.05, "In": 0.0, "Pa": 0.0}, "lowest_empty_state_shares": {"O": 0.1, "Si": 0.0, "Hf": 0.0, "In": 0.0, "Pa": 0.89}, "threshold_shift_V": -0.481, "largest_force_left_eV_per_angstrom": 0.091, "dopants": {"In": {"effective_coordination_number": 5.23, "oxygen_bond_angstrom": 2.143, "share_of_its_oxygens_on_Si": 0.45, "share_of_its_oxygens_on_Hf": 0.45}, "Pa": {"effective_coordination_number": 4.22, "oxygen_bond_angstrom": 2.094, "share_of_its_oxygens_on_Si": 0.38, "share_of_its_oxygens_on_Hf": 0.54}}, "Si_O_Si_bridges": 40, "oxygens_on_one_Si": 16, "O_O_bonds": 0}, "structure_from_the_learned_potentials": {"cell_angstrom": [10.5, 10.5, 30.0], "elements": "O Si Si O O Si Si O O Si O O O O O O Si Si O O O O O Si O O O O O Si O O Si Si Si O O O O O Si O Si O O Si O Si O O O O O O Si Si Si O Si O Si O O O O O Si Si Si O O O O O Hf O O O O O Hf O Hf O Hf O O O O Hf O O O O O Hf O Hf Hf O Hf O O Hf Hf O O O O Hf O O Hf O O Hf Hf O Hf Hf O Hf Hf O O O Hf O O O O Hf O Hf O O Hf Hf O O O O O O O O O O O O In O Pa O Pa O O O O O Pa O Pa Pa O O In O Pa O", "tags": "10001001011011011111001100001111101001110010110010011001110010110010011122221221212122121122222112222121121211221221121211111121211221122211111111111111111111111111111111", "positions_angstrom": [[1.4, 5.348, 9.877], [0.858, 0.258, 6.654], [0.683, 7.931, 6.306], [0.767, 7.976, 7.936], [6.277, 1.51, 9.42], [5.648, 7.048, 6.56], [1.409, 3.101, 6.719], [6.099, 4.626, 16.373], [6.904, 7.275, 5.508], [3.87, 2.288, 11.314], [9.072, 10.477, 11.868], [8.52, 2.298, 8.181], [2.956, 3.206, 10.381], [9.297, 4.342, 14.143], [2.857, 6.079, 8.026], [8.437, 9.75, 14.452], [3.456, 4.672, 18.559], [8.0, 1.167, 12.036], [8.265, 7.945, 11.287], [0.092, 8.45, 12.534], [10.346, 3.455, 6.461], [1.143, 9.414, 5.772], [2.751, 5.792, 15.733], [9.528, 9.005, 11.456], [4.306, 6.373, 5.904], [8.108, 4.556, 6.96], [7.948, 8.412, 7.593], [8.141, 2.042, 5.708], [5.276, 8.632, 12.206], [7.509, 2.515, 9.432], [8.781, 5.49, 11.96], [2.015, 8.191, 9.873], [5.702, 4.612, 12.151], [8.178, 8.204, 5.972], [5.761, 0.344, 10.403], [1.36, 10.481, 8.177], [1.685, 6.778, 5.778], [0.244, 3.15, 10.546], [6.146, 9.491, 9.562], [3.711, 3.757, 17.27], [8.206, 0.493, 6.262], [6.148, 6.028, 7.709], [8.128, 5.241, 13.55], [6.993, 0.261, 7.357], [1.734, 4.173, 13.049], [0.631, 8.293, 14.091], [1.627, 2.932, 8.306], [8.802, 3.104, 6.785], [10.146, 9.308, 9.983], [5.395, 8.51, 7.29], [6.852, 3.969, 9.211], [8.206, 2.325, 10.893], [3.694, 6.474, 10.489], [9.749, 0.4, 6.776], [2.838, 5.842, 6.432], [1.531, 3.681, 9.773], [7.89, 6.387, 10.91], [6.347, 5.888, 11.262], [6.639, 9.308, 8.025], [1.596, 1.596, 6.086], [1.936, 2.649, 13.578], [2.412, 4.269, 6.146], [4.41, 5.219, 12.927], [6.571, 0.414, 11.818], [9.667, 7.594, 5.782], [8.064, 9.692, 5.267], [2.419, 6.581, 9.5], [0.899, 9.18, 9.027], [7.376, 5.182, 8.277], [8.229, 6.096, 9.348], [2.283, 8.036, 13.967], [5.244, 3.191, 11.512], [4.631, 6.6, 22.922], [4.301, 8.349, 24.733], [3.152, 10.1, 24.307], [7.11, 4.85, 24.686], [4.999, 1.234, 17.644], [9.554, 8.353, 24.73], [7.152, 10.103, 22.727], [8.197, 1.522, 19.882], [0.488, 1.35, 23.2], [5.235, 2.544, 15.138], [5.745, 4.849, 23.208], [6.928, 7.022, 19.391], [3.155, 3.099, 24.304], [1.857, 4.855, 24.683], [8.884, 9.51, 20.335], [7.158, 6.594, 22.725], [9.78, 9.702, 17.817], [6.254, 2.605, 16.869], [4.628, 3.1, 22.914], [4.627, 10.103, 22.922], [9.879, 6.603, 22.917], [1.856, 1.35, 24.673], [9.553, 4.855, 24.733], [2.55, 9.736, 20.612], [4.79, 7.412, 14.38], [8.408, 6.6, 24.31], [5.743, 1.352, 23.211], [9.551, 1.346, 24.728], [8.406, 3.101, 24.315], [7.645, 6.68, 14.06], [1.903, 3.104, 22.72], [1.479, 2.905, 20.546], [7.004, 10.138, 20.529], [7.158, 3.1, 22.728], [1.487, 7.834, 16.884], [9.879, 3.104, 22.924], [1.476, 10.227, 19.005], [10.033, 0.7, 19.398], [9.873, 10.1, 22.912], [7.112, 8.35, 24.678], [8.713, 8.227, 18.685], [1.903, 10.097, 22.72], [1.907, 6.6, 22.72], [4.479, 1.674, 19.578], [5.235, 6.744, 20.482], [4.297, 1.354, 24.732], [3.414, 7.722, 15.866], [3.155, 6.599, 24.308], [2.872, 1.302, 20.749], [1.243, 9.924, 16.951], [1.376, 6.626, 20.336], [5.939, 3.056, 18.941], [0.747, 4.807, 21.046], [3.281, 7.553, 20.335], [0.494, 4.854, 23.206], [2.091, 5.557, 18.616], [1.86, 8.352, 24.677], [4.237, 0.796, 10.706], [6.819, 4.309, 13.273], [8.406, 10.099, 24.309], [7.109, 1.354, 24.688], [6.594, 6.137, 17.588], [5.855, 8.537, 21.154], [4.299, 4.846, 24.727], [0.492, 8.354, 23.202], [5.741, 8.351, 23.208], [6.974, 9.56, 18.608], [10.315, 6.956, 19.01], [5.895, 4.896, 21.104], [0.374, 1.233, 21.16], [10.485, 7.008, 14.796], [0.531, 9.659, 14.973], [7.891, 4.643, 18.722], [0.47, 1.937, 13.475], [4.299, 10.093, 19.532], [10.333, 4.296, 16.722], [8.257, 7.098, 17.026], [0.932, 8.431, 21.082], [5.18, 9.668, 17.528], [8.003, 1.825, 16.471], [9.487, 1.217, 15.083], [8.16, 1.814, 13.472], [7.475, 3.532, 20.286], [3.313, 3.546, 19.759], [3.218, 9.629, 16.557], [5.876, 1.367, 21.022], [4.742, 5.645, 18.796], [5.115, 7.53, 17.012], [0.337, 6.045, 16.78], [0.424, 1.217, 16.527], [3.825, 7.351, 12.402], [4.032, 4.167, 15.17], [5.897, 9.78, 15.488], [0.302, 2.51, 19.04], [10.29, 3.854, 12.38], [3.116, 1.935, 12.694], [6.759, 8.663, 14.158], [2.48, 2.715, 15.081]]}, "structure_after_r2SCAN": {"cell_angstrom": [10.5, 10.5, 30.0], "elements": "O Si Si O O Si Si O O Si O O O O O O Si Si O O O O O Si O O O O O Si O O Si Si Si O O O O O Si O Si O O Si O Si O O O O O O Si Si Si O Si O Si O O O O O Si Si Si O O O O O Hf O O O O O Hf O Hf O Hf O O O O Hf O O O O O Hf O Hf Hf O Hf O O Hf Hf O O O O Hf O O Hf O O Hf Hf O Hf Hf O Hf Hf O O O Hf O O O O Hf O Hf O O Hf Hf O O O O O O O O O O O O In O Pa O Pa O O O O O Pa O Pa Pa O O In O Pa O", "tags": "10001001011011011111001100001111101001110010110010011001110010110010011122221221212122121122222112222121121211221221121211111121211221122211111111111111111111111111111111", "positions_angstrom": [[1.386, 5.336, 9.847], [0.858, 0.258, 6.654], [0.683, 7.931, 6.306], [0.767, 7.976, 7.936], [6.304, 1.508, 9.434], [5.648, 7.048, 6.56], [1.409, 3.101, 6.719], [6.358, 4.744, 16.515], [6.904, 7.275, 5.508], [3.924, 2.364, 11.322], [9.114, 10.461, 11.916], [8.52, 2.298, 8.181], [3.01, 3.233, 10.34], [9.34, 4.404, 14.158], [2.857, 6.079, 8.026], [8.418, 9.827, 14.532], [3.687, 4.858, 18.694], [8.075, 1.185, 12.044], [8.32, 7.951, 11.297], [0.155, 8.48, 12.592], [10.346, 3.455, 6.461], [1.143, 9.414, 5.772], [2.961, 5.984, 15.904], [9.587, 8.997, 11.497], [4.306, 6.373, 5.904], [8.108, 4.556, 6.96], [7.948, 8.412, 7.593], [8.141, 2.042, 5.708], [5.327, 8.617, 12.258], [7.522, 2.523, 9.434], [8.795, 5.495, 11.949], [2.011, 8.189, 9.86], [5.748, 4.65, 12.152], [8.178, 8.204, 5.972], [5.794, 0.36, 10.437], [1.36, 10.481, 8.177], [1.685, 6.778, 5.778], [0.271, 3.094, 10.545], [6.164, 9.507, 9.573], [3.94, 3.961, 17.387], [8.206, 0.493, 6.262], [6.148, 6.028, 7.709], [8.193, 5.315, 13.569], [6.993, 0.261, 7.357], [1.669, 4.328, 12.844], [0.731, 8.357, 14.156], [1.627, 2.932, 8.306], [8.802, 3.104, 6.785], [10.171, 9.314, 10.013], [5.395, 8.51, 7.29], [6.852, 3.969, 9.211], [8.248, 2.322, 10.876], [3.646, 6.499, 10.559], [9.749, 0.4, 6.776], [2.838, 5.842, 6.432], [1.544, 3.67, 9.784], [7.918, 6.404, 10.908], [6.364, 5.929, 11.258], [6.639, 9.308, 8.025], [1.596, 1.596, 6.086], [2.047, 2.938, 13.572], [2.412, 4.269, 6.146], [4.433, 5.215, 12.927], [6.633, 0.446, 11.842], [9.667, 7.594, 5.782], [8.064, 9.692, 5.267], [2.409, 6.572, 9.507], [0.899, 9.18, 9.027], [7.376, 5.182, 8.277], [8.233, 6.1, 9.343], [2.391, 8.164, 13.986], [5.32, 3.242, 11.485], [4.88, 6.811, 23.077], [4.55, 8.561, 24.888], [3.401, 10.311, 24.462], [7.359, 5.061, 24.842], [5.208, 1.346, 17.721], [9.803, 8.564, 24.885], [7.401, 10.314, 22.882], [8.452, 1.695, 20.025], [0.738, 1.561, 23.355], [5.381, 2.726, 15.275], [5.994, 5.06, 23.363], [7.114, 7.271, 19.507], [3.404, 3.311, 24.459], [2.106, 5.066, 24.838], [9.086, 9.666, 20.485], [7.407, 6.805, 22.88], [9.976, 9.886, 17.956], [6.476, 2.698, 16.949], [4.877, 3.311, 23.069], [4.876, 10.314, 23.077], [10.129, 6.815, 23.072], [2.105, 1.561, 24.828], [9.802, 5.066, 24.888], [2.773, 9.925, 20.764], [4.878, 7.368, 14.395], [8.657, 6.812, 24.465], [5.992, 1.563, 23.367], [9.8, 1.557, 24.883], [8.656, 3.312, 24.47], [7.734, 6.774, 14.069], [2.152, 3.315, 22.876], [1.737, 3.093, 20.698], [7.229, 10.336, 20.674], [7.408, 3.312, 22.884], [1.665, 7.998, 16.926], [10.128, 3.315, 23.08], [1.706, 10.388, 19.112], [10.283, 0.882, 19.564], [10.122, 10.311, 23.067], [7.361, 8.561, 24.834], [8.917, 8.404, 18.844], [2.152, 10.308, 22.875], [2.156, 6.811, 22.875], [4.694, 1.832, 19.665], [5.462, 6.951, 20.644], [4.546, 1.566, 24.888], [3.605, 7.9, 15.963], [3.404, 6.81, 24.463], [3.113, 1.481, 20.873], [1.408, 10.048, 17.088], [1.599, 6.826, 20.478], [6.191, 3.166, 19.016], [1.024, 5.001, 21.196], [3.518, 7.749, 20.477], [0.743, 5.065, 23.361], [2.326, 5.744, 18.766], [2.109, 8.563, 24.832], [4.284, 0.844, 10.767], [6.841, 4.413, 13.313], [8.656, 10.311, 24.464], [7.358, 1.566, 24.843], [6.861, 6.24, 17.776], [6.091, 8.74, 21.307], [4.549, 5.057, 24.882], [0.742, 8.565, 23.357], [5.99, 8.562, 23.363], [7.184, 9.776, 18.732], [10.548, 7.171, 19.159], [6.124, 5.076, 21.249], [0.623, 1.42, 21.308], [10.642, 7.068, 14.883], [0.592, 9.733, 15.029], [8.038, 4.86, 18.968], [0.644, 2.074, 13.628], [4.537, 10.263, 19.668], [10.353, 4.507, 16.879], [8.51, 7.209, 17.208], [1.176, 8.642, 21.225], [5.373, 9.772, 17.665], [8.166, 1.857, 16.445], [9.65, 1.176, 15.106], [8.381, 1.904, 13.42], [7.614, 3.636, 20.48], [3.554, 3.706, 19.866], [3.379, 9.783, 16.711], [6.112, 1.617, 21.139], [4.979, 5.813, 18.964], [5.309, 7.63, 17.077], [0.523, 6.19, 16.914], [0.6, 1.32, 16.506], [3.864, 7.317, 12.482], [4.328, 4.431, 15.33], [5.841, 9.76, 15.504], [0.606, 2.646, 19.165], [10.224, 3.746, 12.385], [3.194, 2.119, 12.729], [6.77, 8.736, 14.149], [2.665, 3.211, 15.025]]}, "run_times": ["melt and quench of 2 cells with the learned potential PET-MAD, 64 runs (170 atoms): 4,447 to 6,312 s each on 4 vCPUs (AMD EPYC).", "r²SCAN relaxation, 128 runs (170 atoms): 335 to 3,341 s each on 16 vCPUs (AMD EPYC, Intel Xeon).", "HSE06 single point, 4 runs (170 atoms): 583 to 734 s each on 16 vCPUs (AMD EPYC)."]}